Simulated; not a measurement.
{"formula": "MnAl2", "space_group": "Cmcm", "property": "plasma frequency and Fermi velocity", "method": {"name": "r²SCAN", "program": "The DFT code and BoltzTraP2 26.3.1", "known_error": "In our tests on 28 metals, its plasma frequencies missed the measured ones by 13% in the median and were mostly too high, most of all in the magnets Fe and FeSn, at 1.7 and 2.6 times the measured."}, "notes": ["BoltzTraP2 interpolated the bands from 543 irreducible k-points. The sums over the Fermi surface are at 300 K, without spin–orbit coupling. The plasma frequency is Drude's, unscreened. All electrons are taken to have one mean free path λ, which isn't calculated. Correlations that make electrons heavier are left out.", "These are the figures of the magnetic order that is given, and can change much with that order.", "The remaining notes are on the crystal's structure and ground state.", "r²SCAN can give a metal moments that are too large, or that the real one lacks, and can choose the wrong order."], "structure": {"cell": {"a": 3.745, "b": 12.027, "c": 3.76}, "sites": [["Mn", "4c", 0, 0.089, 0.25], ["Al", "4c", 0, 0.4238, 0.25], ["Al", "4c", 0, 0.7497, 0.25]], "relaxed_in": "r²SCAN", "starting_structure": "a calculated one from the Alexandria database"}, "values": {"plasma_frequency_eV": 3.45, "rms_fermi_velocity_1e5_m_per_s": 4.13, "resistivity_times_mean_free_path_1e-16_ohm_m2": 18.4, "lowest_plasma_frequency_eV": 2.16, "highest_plasma_frequency_eV": 4.18, "resistivity_times_mean_free_path_along_best_axis_1e-16_ohm_m2": 13.6, "resistivity_times_mean_free_path_along_worst_axis_1e-16_ohm_m2": 38.0}, "ground_state": {"method": "r²SCAN", "program": "dft", "energy_above_hull_meV_per_atom": 0, "magnetic_order": "antiferromagnetic"}, "notes_on_the_results": {"notes": ["The plasma frequency is 4.18 eV along c, 3.67 along a and 2.16 along b, with a root mean square of 3.45.", "The resistivity times λ is 13.6 × 10⁻¹⁶ Ω m² along c, 15.9 along a and 38.0 along b, with a harmonic mean of 18.4."]}, "run_times": {"this_property": ["r²SCAN single point with band energies, 5 runs (12 atoms, 540 k-points, spin-polarised): from 10 s (bands at 90 k-points) to 26 s (bands at 543 k-points) on 16 vCPUs (AMD EPYC), summing to 90 s.", "BoltzTraP2, band interpolation and Boltzmann transport, 3 runs (12 atoms, 12 bands): from 5 s (90 irreducible k-points) to 6 s (543 irreducible k-points) on 4 vCPUs (AMD EPYC), summing to 16 s.", "Together these used 25 vCPU-minutes."]}}